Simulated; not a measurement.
{"subject": "a clean grain boundary", "material": "Ir (fcc)", "boundary": "Σ3 (44-5)/(-2-27)[1-10] asymmetric tilt boundary", "method": "Plane-wave PAW DFT in our DFT code, at 0 K, without vibrations or spin–orbit coupling. The cell is a periodic bicrystal of 132 atoms, with two equivalent boundaries about 17 Å apart. r²SCAN relaxed its atoms (to 0.01 eV/Å, from a shaken start in place of the program's test for saddles) and its third vector, with the other two held at r²SCAN's bulk lattice. The boundary's energy is the bicrystal's excess over the perfect crystal, on the same k-points in the plane. The work of separation is the energy to part one boundary into two faces in the same repeat, so it has no plastic work and no larger reconstruction. The faces are as the cut leaves them, and may keep part of the boundary. r²SCAN relaxed the faces on a coarser mesh, and their energy is on the bicrystal's. The values in PBEsol and RPBE are single points on r²SCAN's structures, scaled evenly to each method's own bulk volume. The bicrystal's mesh has 64 k-points, a Gaussian smearing of 0.15 eV is extrapolated to none, and the smooth cutoff's middle is 570 eV in r²SCAN, 450 eV in PBEsol and 450 eV in RPBE. The search for lower electronic states was on for these energies.", "search": "Potentials only proposed the structures. 7,488 trials, many with annealing, varied the grains' slide and the boundary's number of atoms, in one coincidence cell alone. Most ran on the learned potential NEP89, and the learned potential PET-MAD ranked the best. The first two searches, which were independent, ended on the same energy. r²SCAN relaxed 5 candidates, and this is the lowest that ended soundly, or the simplest within 0.003 J/m² plus 0.7% of it. The cut is the weakest that the potential found among 86 flat and wavy ones, with the two weakest compared in r²SCAN.", "lab_check": "This sort missed its lab check, of clean boundaries in metals. The median of three of our higher-energy boundaries stood for a polycrystal. The energies were measured hot, and ours are at 0 K. Works of separation are unchecked.", "our_tests": "These are of samples from all our crystals. Of 62 boundaries searched again, about three times as long and from other seeds, 4 fell by 3 to 5% in energy and no other by over 1%. In 30, grains 1.7 times as thick changed the energy by 1.3% on average (at most 6.5%), and the excess volume by 0.03 Å (10% of its mean). Relaxing 13 again, with no symmetry and the program's own tolerances and test for saddles, left 12 within 0.5%, while one grain of the other transformed. On six, VASP's r²SCAN was within 3% of our DFT code's in the work of separation, and in the energy within 4%, or 0.003 J/m² for a twin of 0.02.", "geometry": {"disorientation_deg": 60, "lower_grain's_directions": {"x": "[1-10]", "y": "[-5-5-8]"}, "r²SCAN_lattice_constants_A": [3.845, 3.845, 3.845], "in_series": ["the misorientation of the (111) twin, on other planes through [1-10], at 76.7° (the plane's inclination to (111))"]}, "boundary_energy_J_m2": {"r²SCAN": 1.431, "PBEsol": 1.568, "RPBE": 1.318}, "work_of_separation_J_m2": {"r²SCAN": 4.58, "PBEsol": 4.87, "RPBE": 3.71}, "agreement": "The methods agree on the sign of the boundary's energy, and span 17% of r²SCAN's value. The methods agree on the sign of the work of separation, and span 25% of r²SCAN's value.", "r²SCAN_plain_faces": {"about": "r²SCAN relaxed the perfect crystal's slab, 14 Å thick or more and in its smallest repeat, at the flat cut on this plane that the potential found weakest. Where the grains' planes differ, it's the mean of their two slabs. The work to those faces is the work of that cleaving less the boundary's energy.", "work_of_cleaving_the_perfect_crystal_J_m2": 5.87, "work_of_separation_to_those_faces_J_m2": 4.44}, "r²SCAN_form": {"about": "A bond joins atoms within 3.28 Å. An atom is disturbed if its nearest shells, of twelve or more atoms, lie, as a root mean square, over a tenth of the shortest bond from their places in either grain. A hole's radius is the distance from its middle to the nearest nucleus. Counts are for one boundary.", "excess_volume_A3_per_A2": 0.23, "repeat_in_coincidence_cells": 1, "repeat's_area_A2": 55.8, "the_boundary's_plane_is": "no mirror or glide plane", "disturbed_atoms_per_nm2": 41.2, "net_bonds_missing_per_nm2": 19.7, "bonds_cut_in_separation_per_nm2": 41.2, "shortest_distances_A": {"bicrystal": {"Ir–Ir": 2.52}, "bulk": {"Ir–Ir": 2.72}}, "roomiest_hole's_radius_A": {"bicrystal": 2.13, "bulk": 1.92}}, "r²SCAN_sites": {"about": "The 12 most disturbed of the boundary's unlike sites, and then the bulk's.", "columns": ["element", "height_over_the_boundary_A", "in_each_repeat", "bonds", "shortest_bond_A", "mean_bond_A", "voronoi_volume_A3", "bader_charge_e"], "rows": [["Ir", 0.82, 1, 10, 2.52, 2.72, 15.6, 0.03], ["Ir", -0.3, 1, 11, 2.52, 2.69, 14.3, -0.05], ["Ir", -0.69, 1, 11, 2.52, 2.69, 14.3, 0.02], ["Ir", -0.97, 1, 12, 2.62, 2.73, 14.4, -0.01], ["Ir", 2.22, 1, 11, 2.6, 2.68, 14.3, -0.03], ["Ir", 2.04, 1, 12, 2.72, 2.84, 16.6, 0.0], ["Ir", 0.63, 1, 10, 2.63, 2.69, 15.3, 0.02], ["Ir", 0.01, 1, 10, 2.53, 2.66, 14.6, 0.0], ["Ir", 0.34, 1, 10, 2.63, 2.69, 15.3, 0.04], ["Ir", -1.22, 1, 11, 2.62, 2.74, 15.3, 0.02], ["Ir", -3.04, 1, 12, 2.67, 2.71, 14.0, -0.02], ["Ir", -2.34, 1, 12, 2.69, 2.78, 15.3, -0.01], ["Ir", "bulk", null, 12, 2.72, 2.72, 14.2, 0.0]]}, "r²SCAN_other_forms": [{"repeat_in_coincidence_cells": 1, "boundary_energy_J_m2": 1.438, "excess_volume_A3_per_A2": 0.23}, {"repeat_in_coincidence_cells": 1, "boundary_energy_J_m2": 1.453, "excess_volume_A3_per_A2": 0.37}], "r²SCAN_structure": {"about": "The relaxed bicrystal, in Cartesian Å. One boundary lies at z = 17.04, and the other at about 0.", "cell": [[2.719, 0.0, 0.0], [0.0, 20.527, 0.0], [0.0, -5.523, 34.077]], "atoms": ["Ir 1.36 16.91 0.19", "Ir 0.00 19.10 0.57", "Ir 1.36 0.84 0.85", "Ir 1.36 4.02 1.10", "Ir 0.00 6.31 1.40", "Ir 1.36 8.62 1.52", "Ir 0.00 10.94 1.81", "Ir 1.36 13.32 2.09", "Ir 0.00 15.64 2.22", "Ir 1.36 17.99 2.62", "Ir 0.00 -0.16 2.92", "Ir 1.36 2.20 3.13", "Ir 0.00 4.50 3.37", "Ir 1.36 6.86 3.66", "Ir 0.00 9.17 3.86", "Ir 1.36 11.52 4.11", "Ir 0.00 13.88 4.36", "Ir 1.36 16.20 4.60", "Ir 0.00 18.54 4.91", "Ir 1.36 0.37 5.18", "Ir 0.00 2.71 5.42", "Ir 1.36 5.05 5.69", "Ir 0.00 7.39 5.94", "Ir 1.36 9.73 6.14", "Ir 0.00 12.07 6.41", "Ir 1.36 14.41 6.66", "Ir 0.00 16.73 6.90", "Ir 1.36 19.08 7.18", "Ir 0.00 0.91 7.46", "Ir 1.36 3.25 7.71", "Ir 0.00 5.59 7.97", "Ir 1.36 7.93 8.23", "Ir 0.00 10.26 8.46", "Ir 1.36 12.60 8.70", "Ir 0.00 14.94 8.95", "Ir 1.36 17.28 9.21", "Ir 0.00 -0.91 9.46", "Ir 1.36 1.45 9.74", "Ir 0.00 3.79 10.02", "Ir 1.36 6.12 10.26", "Ir 0.00 8.46 10.52", "Ir 1.36 10.79 10.78", "Ir 0.00 13.14 10.98", "Ir 1.36 15.48 11.23", "Ir 0.00 17.82 11.51", "Ir 1.36 -0.37 11.74", "Ir 0.00 1.98 12.01", "Ir 1.36 4.33 12.32", "Ir 0.00 6.65 12.57", "Ir 1.36 9.01 12.81", "Ir 0.00 11.36 13.06", "Ir 1.36 13.67 13.26", "Ir 0.00 16.02 13.55", "Ir 1.36 -2.20 13.80", "Ir 0.00 0.16 14.00", "Ir 1.36 2.54 14.30", "Ir 0.00 4.89 14.70", "Ir 1.36 7.21 14.83", "Ir 0.00 9.59 15.11", "Ir 1.36 11.91 15.40", "Ir 0.00 14.22 15.53", "Ir 1.36 16.51 15.82", "Ir 1.36 -0.84 16.07", "Ir 0.00 1.43 16.35", "Ir 1.36 3.62 16.74", "Ir 0.00 7.82 17.05", "Ir 1.36 10.08 17.38", "Ir 0.00 -2.56 17.51", "Ir 1.36 13.54 17.67", "Ir 0.00 5.42 17.86", "Ir 0.00 -0.06 18.39", "Ir 1.36 16.00 18.63", "Ir 0.00 11.64 19.00", "Ir 0.00 2.64 19.08", "Ir 1.36 7.26 19.26", "Ir 1.36 -1.94 19.72", "Ir 0.00 14.11 19.94", "Ir 1.36 9.70 20.19", "Ir 0.00 5.19 20.39", "Ir 1.36 0.69 20.56", "Ir 0.00 16.62 20.94", "Ir 1.36 12.19 21.28", "Ir 0.00 7.73 21.48", "Ir 1.36 3.18 21.49", "Ir 0.00 -1.30 21.93", "Ir 1.36 14.69 22.25", "Ir 0.00 10.21 22.51", "Ir 1.36 5.69 22.66", "Ir 0.00 1.21 22.86", "Ir 1.36 -3.31 23.20", "Ir 0.00 12.73 23.55", "Ir 1.36 8.23 23.77", "Ir 0.00 3.70 23.87", "Ir 1.36 -0.78 24.21", "Ir 0.00 15.25 24.52", "Ir 1.36 10.75 24.81", "Ir 0.00 6.23 24.95", "Ir 1.36 1.74 25.16", "Ir 0.00 -2.76 25.50", "Ir 1.36 13.26 25.84", "Ir 0.00 8.77 26.05", "Ir 1.36 4.26 26.19", "Ir 0.00 -0.24 26.48", "Ir 1.36 15.78 26.79", "Ir 0.00 11.30 27.13", "Ir 1.36 6.77 27.23", "Ir 0.00 2.28 27.45", "Ir 1.36 -2.21 27.81", "Ir 0.00 13.79 28.14", "Ir 1.36 9.31 28.34", "Ir 0.00 4.79 28.49", "Ir 1.36 0.32 28.75", "Ir 0.00 -4.22 29.07", "Ir 1.36 11.82 29.51", "Ir 0.00 7.27 29.52", "Ir 1.36 2.82 29.72", "Ir 0.00 -1.62 30.06", "Ir 1.36 14.31 30.44", "Ir 0.00 9.82 30.61", "Ir 1.36 5.31 30.81", "Ir 0.00 0.90 31.06", "Ir 1.36 -3.58 31.28", "Ir 1.36 7.74 31.74", "Ir 0.00 12.37 31.92", "Ir 0.00 3.36 32.00", "Ir 1.36 -0.99 32.37", "Ir 0.00 15.06 32.61", "Ir 0.00 9.58 33.14", "Ir 1.36 1.46 33.33", "Ir 0.00 -2.96 33.49", "Ir 1.36 4.92 33.62", "Ir 0.00 7.18 33.95"]}, "run_times": ["search for the boundary's low forms, on the learned potential NEP89 (in LAMMPS) and the learned potential PET-MAD, 4 runs: 1,350 to 2,126 s each on 16 vCPUs (AMD EPYC).", "r²SCAN relaxation of the bulk, in our DFT code (1 atoms): 14 s on 16 vCPUs (AMD EPYC).", "r²SCAN relaxation of one form of the boundary, with single points of it and of the perfect crystal, in our DFT code, 5 runs (130 to 133 atoms): 414 to 731 s each on 32 vCPUs (AMD EPYC).", "r²SCAN single points of the bicrystal and the perfect crystal, in our DFT code, 3 runs (67 to 133 atoms): 142 to 364 s each on one H100.", "search for the weakest cut, on the learned potential PET-MAD (132 atoms): 123 s on 16 vCPUs (AMD EPYC).", "r²SCAN relaxation and single point of the cleaved cell, in our DFT code, 2 runs (132 atoms): 1,704 to 2,262 s each on 32 vCPUs (AMD EPYC).", "PBEsol relaxation of the bulk, in our DFT code (1 atoms): 16 s on 16 vCPUs (AMD EPYC).", "PBEsol single points of the bicrystal and the perfect crystal, in our DFT code (132 atoms): 123 s on one H100.", "PBEsol single point of the cleaved cell, in our DFT code (132 atoms): 1,307 s on 32 vCPUs (AMD EPYC).", "RPBE relaxation of the bulk, in our DFT code (1 atoms): 12 s on 16 vCPUs (AMD EPYC).", "RPBE single points of the bicrystal and the perfect crystal, in our DFT code (132 atoms): 123 s on one H100.", "RPBE single point of the cleaved cell, in our DFT code (132 atoms): 600 s on 32 vCPUs (AMD EPYC).", "search for the perfect crystal's weakest flat cut, on the learned potential PET-MAD (55 atoms): 40 s on 8 vCPUs (AMD EPYC).", "r²SCAN relaxation and single point of the cleaved cell, in our DFT code, 2 runs (55 atoms): 3,257 to 3,579 s each on 16 vCPUs (Intel Xeon)."]}